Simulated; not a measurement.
{"formula": "Pt3Si", "space_group": "Pnma", "property": "vacancy", "of": {"defect": "Pt vacancy", "site": ["Pt", "8d", 0.1807, 0.0482, 0.6867], "charge": 0}, "method": {"name": "r²SCAN supercell, relaxed in a fixed cell", "program": "dft", "known_error": "In 25 pure metals the vacancy's energy was 0.3 eV from the measured one on average and up to 1.1 eV off; no alloy or metallic compound was checked, and of magnetic compounds only two oxides, whose O vacancies were 0.3 and 0.9 eV too high."}, "notes": ["It is in a supercell of 64 atoms that repeats every 11.0 Å.", "An element's sites are numbered in the order in which the structure lists them.", "The values leave out spin–orbit coupling."], "caution": "Some of these results are doubtful; see the notes after them.", "structure": {"cell": {"a": 5.656, "b": 7.574, "c": 5.54}, "sites": [["Pt", "4c", 0.0043, 0.25, 0.0796], ["Pt", "8d", 0.1807, 0.0482, 0.6867], ["Si", "4c", 0.4127, 0.25, -0.0023]], "relaxed_in": "r²SCAN", "starting_structure": "a calculated one from the Materials Project"}, "values": {"formation_energy_with_its_atom_put_in_its_element_eV": 0.84, "the_same_with_no_atom_moved_eV": 1.12, "element_as": "fcc Pt (space group Fm-3m)", "change_of_net_moment_muB": 0.0}, "ground_state": {"method": "r²SCAN", "program": "dft", "energy_above_hull_meV_per_atom": 72, "magnetic_order": "none"}, "notes_on_the_results": {"notes": ["Of the sites that DFT relaxed, the cheapest is Pt2.", "Relaxing moves the nearest atoms: 3 Si by 0.02 Å inwards on average; 3 Pt by 0.02 to 0.15 Å inwards.", "A learned potential (PET-OMat) gave DFT its first guesses, and found no other low minimum by pushing the atoms around this vacancy. Also relaxed: Pt1, 0.02 eV higher (its largest move is Pt's 0.16 Å).", "The crystal lies above a mixture that has elemental Pt, so Pt's chemical potential in it may be above the element's, which would raise the energy by as much."]}, "run_times": {"this_property": ["The learned potential PET-OMat, relaxations of a supercell with a vacancy (63 atoms, 2 defect positions): 44 s on 16 vCPUs (AMD EPYC).", "r²SCAN relaxation in a fixed cell, 3 runs (16 k-points): from 65 s (64 atoms, 4 steps) to 76 s (63 atoms, 4 steps) on 16 vCPUs (AMD EPYC), summing to 3.6 min.", "r²SCAN single point, 9 runs: from 18 s (16 atoms, 576 k-points) to 6.7 min (63 atoms, 144 k-points) on 16 vCPUs (AMD EPYC), summing to 19 min.", "r²SCAN single point (16 atoms, 64 k-points): 16 s on 4 vCPUs (AMD EPYC).", "Together these used 6.1 vCPU-hours.", "Its runs, timed or not, include those on the perfect crystal, but not any shared ones behind its element's energy."]}}